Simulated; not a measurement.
{"formula": "Rb2Ag2SrBr6", "space_group": "C2/m", "property": "electric field gradients and quadrupole couplings", "method": {"name": "r²SCAN+rVV10", "program": "dft", "known_error": "In our tests on 74 crystals, 83 quadrupole couplings of various elements lay typically 10% from the measured ones, and within 25% four times in five, though small ones can be far off."}, "notes": ["The gradients are for atoms at rest. Vzz is the tensor's principal value of largest size. A coupling is the size of eQVzz/h, for the isotope's tabulated quadrupole moment Q (Stone, IAEA, INDC(NDS)-0833, 2021). A site's number counts its element's sites in the structure's order.", "The remaining notes are on the crystal's structure and ground state.", "r²SCAN+rVV10 puts Cu's and Ag's filled d levels too high, so such a compound's gap is typically 1 to 2 eV too narrow, and can close."], "caution": "Some of these results are doubtful; see the notes after them.", "values": {"sites": {"Rb": {"Vzz_1e21_V_per_m2": -0.9, "asymmetry": 0.45, "isotope": "87Rb", "quadrupole_coupling_size_MHz": 2.91, "highest_NQR_line_MHz": 1.51}, "Ag": {"Vzz_1e21_V_per_m2": 12.1, "asymmetry": 0.56}, "Sr": {"Vzz_1e21_V_per_m2": -2.81, "asymmetry": 0.99, "isotope": "87Sr", "quadrupole_coupling_size_MHz": 20.7, "highest_NQR_line_MHz": 3.16}, "Br1": {"Vzz_1e21_V_per_m2": 19.3, "asymmetry": 0.05, "Vzz_axis": "towards a neighbouring Ag", "isotope": "79Br", "quadrupole_coupling_size_MHz": 144, "highest_NQR_line_MHz": 72.1}, "Br2": {"Vzz_1e21_V_per_m2": 13.0, "asymmetry": 0.64, "Vzz_axis": "towards a neighbouring Ag", "isotope": "79Br", "quadrupole_coupling_size_MHz": 97.2, "highest_NQR_line_MHz": 51.8}}}, "structure": {"cell": {"a": 14.615, "b": 7.857, "c": 7.72, "beta": 118.89}, "sites": [["Rb", "4i", 0.2434, 0, 0.6923], ["Ag", "4i", 0.4295, 0, 0.2965], ["Sr", "2a", 0, 0, 0], ["Br", "4i", 0.2291, 0, 0.1177], ["Br", "8j", 0.064, 0.2567, 0.3277]], "relaxed_in": "r²SCAN+rVV10", "starting_structure": "a calculated one from the Alexandria database"}, "ground_state": {"method": "r²SCAN+rVV10", "program": "dft", "energy_above_hull_meV_per_atom": 80, "magnetic_order": "none"}, "notes_on_the_results": {"notes": ["By Löwdin's projections, Br1's p orbital along the axis of Vzz holds 1.76 electrons, and the two across it 1.92 each on average; Br2's p orbital along the axis of Vzz holds 1.80 electrons, and the two across it 1.90 each on average. These counts move charge from anions to cations, so they compare only between sites with like neighbours, and to about 0.03 electron. In our tests an imbalance of under 0.2 electron followed the gradient poorly.", "Where the asymmetry is near 1, Vzz's sign and axis say little."]}, "run_times": {"this_property": ["r²SCAN+rVV10 single point with electric field gradients (11 atoms, 120 k-points): 11 s on 16 vCPUs (Intel Xeon).", "r²SCAN+rVV10 single point (11 atoms, 120 k-points): 16 s on 16 vCPUs (Intel Xeon).", "Together these used 7.2 vCPU-minutes."]}}